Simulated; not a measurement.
{"formula": "Cs3Bi2ScS6", "space_group": "C2/m", "property": "Bader charges", "method": {"name": "r²SCAN+rVV10, with Bader's analysis of the density", "program": "our DFT code", "known_error": "In our tests on over 100 crystals, our DFT code's and VASP's mean charges of an element differed by 0.01 e in the median, and by about 0.3 e at most, in perchlorates, where our DFT code's match a calculation with all the electrons."}, "notes": ["A Bader charge is not an oxidation state: in a salt it's usually smaller, and in an alloy it also counts how the atoms share the space.", "Our own script averages the atoms' charges, and gives any maximum of the density on a bond between two like atoms of a non-metal or metalloid to those atoms.", "The values leave out spin–orbit coupling.", "The remaining notes are on the crystal's structure and ground state.", "Without spin–orbit coupling, the gap in r²SCAN+rVV10 of a compound of Pb, Bi or Po can be far wider than the real one, as it is in PbTe and Bi₂Te₃.", "With spin–orbit coupling a gap in r²SCAN+rVV10 is usually too narrow, so it needn't be nearer the real one than the gap without."], "structure": {"cell": {"a": 7.05, "b": 12.204, "c": 8.309, "beta": 106.43}, "sites": [["Cs", "2a", 0, 0, 0], ["Cs", "4g", 0, 0.3279, 0], ["Bi", "4h", 0, 0.1663, 0.5], ["Sc", "2d", 0, 0.5, 0.5], ["S", "4i", 0.2496, 0, 0.686], ["S", "8j", 0.2173, 0.3437, 0.6834]], "relaxed_in": "r²SCAN+rVV10", "starting_structure": "a calculated one from the Alexandria database"}, "values": {"mean_charges_e": {"Cs": 0.78, "Bi": 1.38, "Sc": 1.9, "S": -1.17}, "mean_basin_volumes_Å3": {"Cs": 34.9, "Bi": 22.3, "Sc": 10.7, "S": 30.5}}, "ground_state": {"method": "r²SCAN+rVV10", "program": "our DFT code", "energy_above_hull_meV_per_atom": 3, "magnetic_order": "none"}, "run_times": {"this_property": ["Our DFT code, r²SCAN+rVV10 single point with Bader charges (12 atoms, 108 k-points): 8 s on 16 vCPUs (AMD EPYC)."]}}